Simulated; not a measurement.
{"formula": "CrAl14", "space_group": "P4_2/mnm", "property": "magnetic ground state among collinear orders", "method": {"name": "r²SCAN", "program": "dft", "known_error": "On metals of V to Ni other than oxides and halides in our tests, it told rightly whether a magnet has a net moment or is an antiferromagnet in 82 of 96, made strong magnets' net moments 14% too large on average, and gave moments to 13 of 22 that have no magnetic order. Its competing phases and elements may have used any of our builds. Put on one zero, their energies agreed within 0.13 meV per atom in nine of ten, but about one magnetic run in fifty ended in another state."}, "notes": ["The moments are spins alone, and a site's is that within a sphere whose radius is about 0.4 of its atom's shortest bond.", "r²SCAN puts the magnetic metals Cr, Fe and Co too low in energy beside many of their compounds, so one that has been made can seem unstable, most of all where that element is among its competing phases.", "Plain r²SCAN's moments in the antiferromagnetic metals that we tested were about right where the measured ones are large, but 1 to 2 μB too high where those are about 2 μB or less. Plain r²SCAN also gives moments, small or large, to many metals that have no magnetic order."], "caution": "Some of these results are doubtful; see the notes after them.", "structure": {"cell": {"a": 9.642, "c": 5.129}, "sites": [["Cr", "2a", 0, 0, 0], ["Al", "4f", 0.4035, 0.4035, 0], ["Al", "8i", 0.0699, 0.7376, 0], ["Al", "8i", 0.1309, 0.457, 0], ["Al", "8j", 0.1741, 0.1741, 0.2506]], "relaxed_in": "r²SCAN", "starting_structure": "a calculated one from the Open Quantum Materials Database"}, "values": {"magnetic_order": "antiferromagnetic", "kind_of_order_is_decided_in_this_method": true, "net_moment_μB_per_formula_unit": 0.0, "site_moments_μB": {"Cr": [2.57, -2.57]}, "list_of_orders": [{"order": "spins opposed in none of the Cr–Cr pairs at 5.12 Å and half at 7.28 Å", "energy_meV_per_magnetic_atom": -26}, {"order": "the ground state's order (spins opposed in all of the Cr–Cr pairs at 5.12 Å and half at 7.28 Å)", "energy_meV_per_magnetic_atom": -21}, {"order": "parallel spins", "energy_meV_per_magnetic_atom": 0}, {"order": "spins opposed in none of the Cr–Cr pairs at 5.12 Å and all at 7.28 Å", "energy_meV_per_magnetic_atom": 11.6}]}, "ground_state": {"method": "r²SCAN", "program": "dft", "energy_above_hull_meV_per_atom": 89}, "notes_on_the_results": {"notes": ["By their coarse meshes of k-points, the list's energies can be several meV off.", "Spins are opposed in all of the Cr–Cr pairs at 5.13 Å and in half at 7.28 Å. The spins form (001) layers 2.6 Å apart, two up and two down.", "This is the lowest state found from five collinear starts. The list's distances and energies, per Cr, are from rougher runs with fewer k-points, on the structure relaxed from parallel spins. With the two compared states relaxed and with the full k-points, this state lies 45 meV per Cr below parallel spins. The order that is lowest in the list ends 14.1 meV per Cr above this one. The list leaves out the state without moments, which lies at +304.", "In its magnetic order, a distortion shifts atoms by up to 0.07 Å, which is averaged out in the structure that is given."]}}